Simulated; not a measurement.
{"material": "amorphous Nb₀.₉Ga₀.₁O₂.₄ on GaN", "family": "amorphous insulators on GaN and silicon carbide", "design": {"channel": "GaN", "host": "Nb", "guest": "Ga", "share": 0.1, "nitrogen": 0}, "what": "one periodic stack of amorphous Nb₀.₉Ga₀.₁O₂.₄ and GaN(0001), with two interfaces", "formula": "Ga123Nb27H18N120O81", "method": "Quenched from the melt with the learned potential PET-MAD, and partly relaxed in r²SCAN with the channel's inner planes held. The barriers use this stack's line-up, HSE06 edges for the channel, and dielectric-dependent PBE0 edges for the vibrating glass. The channel is two mirrored halves, whose backs are capped with hydrogen and face each other across a gap.", "check_against_measurements": {"summary": "Barriers for holes were compared with 18 photoemission values from three groups, mostly of simple oxides on GaN. A change of insulator within one group's values was 0.63 eV off, against 1.03 eV for predicting no change, but among the metal oxides alone it was hardly better than predicting no change. Barriers for electrons failed the same check (1.6 eV off, no better than no change), and oxynitrides, the interface's own dipole and the other properties are unchecked.", "properties": {"barrier for holes": {"bar": "missed, with an error in a change of 0.63 eV, where 0.5 was allowed and predicting no change gives 1.03", "least_change_taken_as_resolved": "0.65 eV"}}, "failed": {"barrier for electrons": "an error in a change of 1.63 eV, against a bar of 0.50 and 1.60 for predicting no change"}}, "known_limit": "Against 12 measured cases on GaN and SiC, ten of this method's conduction edges were within about 0.8 eV, as often high as low. MgO's was about 3 eV too low, and that of an oxide of Al and Ti 1.5 eV too high. So a change in the barrier for electrons between insulators was no better than predicting none.", "caveats": ["By our own rule, a cell is partly crystallised if its cations' strongest Bragg peak is over half a perfect crystal's. Glassy ones have 0.15 to 0.4 of it, and some lie between.", "The hybrid's gaps of these glasses can miss those of real films by about 2 eV either way. Silica's is 9.9 eV against a measured 8.9 (Afanas'ev and Stesmans, 2000), and MgO's barriers on GaN are 2.3 eV for holes and 0.1 for electrons, against a measured 1.2 and 2.8 (Supardan and colleagues, 2019)."], "quench_ps": 13.8, "partly_crystallised": false, "strongest_bragg_peak_of_the_cations": 0.227, "barriers_ev": {"electrons": 1.143, "holes": 1.112}, "r2scan_gap_at_one_k_point_ev": 2.345, "largest_force_left_ev_angstrom": 0.186, "structure_from_learned_potential": {"lattice_angstrom": [[9.567, 5.524, 0.0], [-9.567, 5.524, 0.0], [0.0, 0.0, 52.464]], "sites_fractional": [["Ga", 0.9986, 0.5007, 0.5369], ["Ga", 0.1692, 0.8329, 0.5351], ["Ga", 0.0009, 0.9967, 0.5329], ["Ga", 0.1661, 0.3341, 0.5355], ["Ga", 0.329, 0.664, 0.533], ["Ga", 0.327, 0.1616, 0.536], ["Ga", 0.4983, 0.5, 0.5329], ["Ga", 0.6712, 0.8333, 0.5355], ["Ga", 0.499, 0.9952, 0.5355], ["Ga", 0.6625, 0.3238, 0.5349], ["Ga", 0.8342, 0.6641, 0.5282], ["Ga", 0.8373, 0.1631, 0.5356], ["N", 0.1616, 0.6644, 0.5222], ["N", 0.3354, 0.0004, 0.5226], ["N", 0.1654, 0.168, 0.5225], ["N", 0.3308, 0.4982, 0.5214], ["N", 0.5022, 0.8294, 0.523], ["N", 0.4966, 0.3295, 0.5238], ["N", 0.6681, 0.6663, 0.522], ["N", 0.8343, 0.9977, 0.5216], ["N", 0.6676, 0.1585, 0.5229], ["N", 0.8285, 0.494, 0.5223], ["N", 0.0026, 0.8292, 0.5213], ["N", 0.9993, 0.3347, 0.5237], ["Ga", 0.1652, 0.6662, 0.4853], ["Ga", 0.334, 0.0004, 0.4856], ["Ga", 0.1672, 0.1679, 0.4854], ["Ga", 0.332, 0.4994, 0.4848], ["Ga", 0.5007, 0.8333, 0.4856], ["Ga", 0.4992, 0.332, 0.4858], ["Ga", 0.6657, 0.6674, 0.4844], ["Ga", 0.8332, 0.0001, 0.4851], ["Ga", 0.6669, 0.1645, 0.4857], ["Ga", 0.8331, 0.4973, 0.4848], ["Ga", 0.0022, 0.8343, 0.4842], ["Ga", 0.0001, 0.3336, 0.4861], ["N", 0.0, 0.5, 0.4731], ["N", 0.1667, 0.8333, 0.4731], ["N", 0.0, 0.0, 0.4731], ["N", 0.1667, 0.3333, 0.4731], ["N", 0.3333, 0.6667, 0.4731], ["N", 0.3333, 0.1667, 0.4731], ["N", 0.5, 0.5, 0.4731], ["N", 0.6667, 0.8333, 0.4731], ["N", 0.5, 0.0, 0.4731], ["N", 0.6667, 0.3333, 0.4731], ["N", 0.8333, 0.6667, 0.4731], ["N", 0.8333, 0.1667, 0.4731], ["Ga", 0.0, 0.5, 0.4358], ["Ga", 0.1667, 0.8333, 0.4358], ["Ga", 0.0, 0.0, 0.4358], ["Ga", 0.1667, 0.3333, 0.4358], ["Ga", 0.3333, 0.6667, 0.4358], ["Ga", 0.3333, 0.1667, 0.4358], ["Ga", 0.5, 0.5, 0.4358], ["Ga", 0.6667, 0.8333, 0.4358], ["Ga", 0.5, 0.0, 0.4358], ["Ga", 0.6667, 0.3333, 0.4358], ["Ga", 0.8333, 0.6667, 0.4358], ["Ga", 0.8333, 0.1667, 0.4358], ["N", 0.1667, 0.6667, 0.4236], ["N", 0.3333, 1.0, 0.4236], ["N", 0.1667, 0.1667, 0.4236], ["N", 0.3333, 0.5, 0.4236], ["N", 0.5, 0.8333, 0.4236], ["N", 0.5, 0.3333, 0.4236], ["N", 0.6667, 0.6667, 0.4236], ["N", 0.8333, 1.0, 0.4236], ["N", 0.6667, 0.1667, 0.4236], ["N", 0.8333, 0.5, 0.4236], ["N", 0.0, 0.8333, 0.4236], ["N", 1.0, 0.3333, 0.4236], ["Ga", 0.1667, 0.6667, 0.3863], ["Ga", 0.3333, 1.0, 0.3863], ["Ga", 0.1667, 0.1667, 0.3863], ["Ga", 0.3333, 0.5, 0.3863], ["Ga", 0.5, 0.8333, 0.3863], ["Ga", 0.5, 0.3333, 0.3863], ["Ga", 0.6667, 0.6667, 0.3863], ["Ga", 0.8333, 1.0, 0.3863], ["Ga", 0.6667, 0.1667, 0.3863], ["Ga", 0.8333, 0.5, 0.3863], ["Ga", 0.0, 0.8333, 0.3863], ["Ga", 1.0, 0.3333, 0.3863], ["N", 0.0, 0.5, 0.3741], ["N", 0.1667, 0.8333, 0.3741], ["N", 0.0, 0.0, 0.3741], ["N", 0.1667, 0.3333, 0.3741], ["N", 0.3333, 0.6667, 0.3741], ["N", 0.3333, 0.1667, 0.3741], ["N", 0.5, 0.5, 0.3741], ["N", 0.6667, 0.8333, 0.3741], ["N", 0.5, 0.0, 0.3741], ["N", 0.6667, 0.3333, 0.3741], ["N", 0.8333, 0.6667, 0.3741], ["N", 0.8333, 0.1667, 0.3741], ["Ga", 0.0, 0.5, 0.3368], ["Ga", 0.1667, 0.8333, 0.3368], ["Ga", 0.0, 0.0, 0.3368], ["Ga", 0.1667, 0.3333, 0.3368], ["Ga", 0.3333, 0.6667, 0.3368], ["Ga", 0.3333, 0.1667, 0.3368], ["Ga", 0.5, 0.5, 0.3368], ["Ga", 0.6667, 0.8333, 0.3368], ["Ga", 0.5, 0.0, 0.3368], ["Ga", 0.6667, 0.3333, 0.3368], ["Ga", 0.8333, 0.6667, 0.3368], ["Ga", 0.8333, 0.1667, 0.3368], ["N", 0.1667, 0.6667, 0.3246], ["N", 0.3333, 1.0, 0.3246], ["N", 0.1667, 0.1667, 0.3246], ["N", 0.3333, 0.5, 0.3246], ["N", 0.5, 0.8333, 0.3246], ["N", 0.5, 0.3333, 0.3246], ["N", 0.6667, 0.6667, 0.3246], ["N", 0.8333, 1.0, 0.3246], ["N", 0.6667, 0.1667, 0.3246], ["N", 0.8333, 0.5, 0.3246], ["N", 0.0, 0.8333, 0.3246], ["N", 1.0, 0.3333, 0.3246], ["H", 0.3333, 1.0, 0.3051], ["H", 0.1667, 0.1667, 0.3051], ["H", 0.3333, 0.5, 0.3051], ["H", 0.5, 0.8333, 0.3051], ["H", 0.6667, 0.6667, 0.3051], ["H", 0.6667, 0.1667, 0.3051], ["H", 0.8333, 0.5, 0.3051], ["H", 0.0, 0.8333, 0.3051], ["H", 1.0, 0.3333, 0.3051], ["Ga", 0.988, 0.4902, 0.998], ["Ga", 0.1664, 0.8346, 0.0023], ["Ga", 0.0025, 0.0051, 0.9993], ["Ga", 0.1697, 0.3346, 0.9997], ["Ga", 0.3349, 0.6717, 0.9991], ["Ga", 0.3371, 0.1709, 0.9995], ["Ga", 0.4974, 0.5018, 0.9992], ["Ga", 0.6614, 0.8342, 0.9997], ["Ga", 0.5012, 0.0018, 0.0002], ["Ga", 0.6656, 0.337, 0.0035], ["Ga", 0.8329, 0.67, 0.9995], ["Ga", 0.8363, 0.1667, 0.0025], ["N", 0.1599, 0.6605, 0.0105], ["N", 0.3357, 0.0038, 0.0123], ["N", 0.1686, 0.1675, 0.0122], ["N", 0.3325, 0.5037, 0.0119], ["N", 0.4982, 0.8355, 0.013], ["N", 0.4982, 0.3375, 0.0131], ["N", 0.6648, 0.6684, 0.0114], ["N", 0.8331, 0.9972, 0.0124], ["N", 0.6681, 0.1681, 0.013], ["N", 0.834, 0.5052, 0.0127], ["N", 0.9992, 0.8373, 0.012], ["N", 0.0036, 0.3352, 0.0122], ["Ga", 0.1658, 0.6646, 0.0487], ["Ga", 0.3345, 0.0015, 0.0495], ["Ga", 0.1669, 0.1666, 0.0492], ["Ga", 0.3335, 0.5007, 0.049], ["Ga", 0.4999, 0.8334, 0.0496], ["Ga", 0.4988, 0.334, 0.0498], ["Ga", 0.6662, 0.6667, 0.0489], ["Ga", 0.8334, 0.9988, 0.0495], ["Ga", 0.6664, 0.166, 0.05], ["Ga", 0.8346, 0.5016, 0.0497], ["Ga", 0.9993, 0.8341, 0.0494], ["Ga", 0.0015, 0.3345, 0.0494], ["N", 0.0, 0.5, 0.0617], ["N", 0.1667, 0.8333, 0.0617], ["N", 0.0, 0.0, 0.0617], ["N", 0.1667, 0.3333, 0.0617], ["N", 0.3333, 0.6667, 0.0617], ["N", 0.3333, 0.1667, 0.0617], ["N", 0.5, 0.5, 0.0617], ["N", 0.6667, 0.8333, 0.0617], ["N", 0.5, 0.0, 0.0617], ["N", 0.6667, 0.3333, 0.0617], ["N", 0.8333, 0.6667, 0.0617], ["N", 0.8333, 0.1667, 0.0617], ["Ga", 0.0, 0.5, 0.099], ["Ga", 0.1667, 0.8333, 0.099], ["Ga", 0.0, 0.0, 0.099], ["Ga", 0.1667, 0.3333, 0.099], ["Ga", 0.3333, 0.6667, 0.099], ["Ga", 0.3333, 0.1667, 0.099], ["Ga", 0.5, 0.5, 0.099], ["Ga", 0.6667, 0.8333, 0.099], ["Ga", 0.5, 0.0, 0.099], ["Ga", 0.6667, 0.3333, 0.099], ["Ga", 0.8333, 0.6667, 0.099], ["Ga", 0.8333, 0.1667, 0.099], ["N", 0.1667, 0.6667, 0.1112], ["N", 0.3333, 1.0, 0.1112], ["N", 0.1667, 0.1667, 0.1112], ["N", 0.3333, 0.5, 0.1112], ["N", 0.5, 0.8333, 0.1112], ["N", 0.5, 0.3333, 0.1112], ["N", 0.6667, 0.6667, 0.1112], ["N", 0.8333, 1.0, 0.1112], ["N", 0.6667, 0.1667, 0.1112], ["N", 0.8333, 0.5, 0.1112], ["N", 0.0, 0.8333, 0.1112], ["N", 1.0, 0.3333, 0.1112], ["Ga", 0.1667, 0.6667, 0.1485], ["Ga", 0.3333, 1.0, 0.1485], ["Ga", 0.1667, 0.1667, 0.1485], ["Ga", 0.3333, 0.5, 0.1485], ["Ga", 0.5, 0.8333, 0.1485], ["Ga", 0.5, 0.3333, 0.1485], ["Ga", 0.6667, 0.6667, 0.1485], ["Ga", 0.8333, 1.0, 0.1485], ["Ga", 0.6667, 0.1667, 0.1485], ["Ga", 0.8333, 0.5, 0.1485], ["Ga", 0.0, 0.8333, 0.1485], ["Ga", 1.0, 0.3333, 0.1485], ["N", 0.0, 0.5, 0.1607], ["N", 0.1667, 0.8333, 0.1607], ["N", 0.0, 0.0, 0.1607], ["N", 0.1667, 0.3333, 0.1607], ["N", 0.3333, 0.6667, 0.1607], ["N", 0.3333, 0.1667, 0.1607], ["N", 0.5, 0.5, 0.1607], ["N", 0.6667, 0.8333, 0.1607], ["N", 0.5, 0.0, 0.1607], ["N", 0.6667, 0.3333, 0.1607], ["N", 0.8333, 0.6667, 0.1607], ["N", 0.8333, 0.1667, 0.1607], ["Ga", 0.0, 0.5, 0.198], ["Ga", 0.1667, 0.8333, 0.198], ["Ga", 0.0, 0.0, 0.198], ["Ga", 0.1667, 0.3333, 0.198], ["Ga", 0.3333, 0.6667, 0.198], ["Ga", 0.3333, 0.1667, 0.198], ["Ga", 0.5, 0.5, 0.198], ["Ga", 0.6667, 0.8333, 0.198], ["Ga", 0.5, 0.0, 0.198], ["Ga", 0.6667, 0.3333, 0.198], ["Ga", 0.8333, 0.6667, 0.198], ["Ga", 0.8333, 0.1667, 0.198], ["N", 0.1667, 0.6667, 0.2102], ["N", 0.3333, 1.0, 0.2102], ["N", 0.1667, 0.1667, 0.2102], ["N", 0.3333, 0.5, 0.2102], ["N", 0.5, 0.8333, 0.2102], ["N", 0.5, 0.3333, 0.2102], ["N", 0.6667, 0.6667, 0.2102], ["N", 0.8333, 1.0, 0.2102], ["N", 0.6667, 0.1667, 0.2102], ["N", 0.8333, 0.5, 0.2102], ["N", 0.0, 0.8333, 0.2102], ["N", 1.0, 0.3333, 0.2102], ["H", 0.3333, 1.0, 0.2297], ["H", 0.1667, 0.1667, 0.2297], ["H", 0.3333, 0.5, 0.2297], ["H", 0.5, 0.8333, 0.2297], ["H", 0.6667, 0.6667, 0.2297], ["H", 0.6667, 0.1667, 0.2297], ["H", 0.8333, 0.5, 0.2297], ["H", 0.0, 0.8333, 0.2297], ["H", 1.0, 0.3333, 0.2297], ["Nb", 0.7076, 0.0103, 0.8698], ["O", 0.7184, 0.8531, 0.5697], ["O", 0.258, 0.3183, 0.8678], ["O", 0.186, 0.8446, 0.5701], ["O", 0.8698, 0.1425, 0.8834], ["Nb", 0.3517, 0.5099, 0.5878], ["Nb", 0.8306, 0.6955, 0.9293], ["O", 0.841, 0.6836, 0.9647], ["O", 0.55, 0.9062, 0.8954], ["O", 0.717, 0.4939, 0.6061], ["O", 0.5124, 0.8158, 0.8496], ["O", 0.6629, 0.5108, 0.9274], ["Nb", 0.5264, 0.8898, 0.9385], ["O", 0.6439, 0.3185, 0.9687], ["O", 0.3546, 0.3631, 0.8091], ["O", 0.8872, 0.9648, 0.7446], ["Nb", 0.3651, 0.9967, 0.6433], ["O", 0.4668, 0.5876, 0.8314], ["O", 0.763, 0.9907, 0.8349], ["O", 0.5158, 0.1818, 0.7592], ["O", 0.7496, 0.6881, 0.8362], ["O", 0.7491, 0.9694, 0.6177], ["O", 0.2825, 0.1295, 0.57], ["O", 0.7289, 0.9522, 0.6975], ["O", 0.5574, 0.7837, 0.6616], ["Nb", 0.8691, 0.9118, 0.7138], ["O", 0.0285, 0.0677, 0.6952], ["O", 0.348, 0.858, 0.9243], ["O", 0.3485, 0.1963, 0.9643], ["O", 0.3967, 0.4241, 0.6128], ["O", 0.5221, 0.9676, 0.7249], ["Nb", 0.4061, 0.4055, 0.8437], ["Nb", 0.4278, 0.5521, 0.7925], ["Nb", 0.8037, 0.3993, 0.5923], ["O", 0.0361, 0.4067, 0.8761], ["Nb", 0.6473, 0.7959, 0.8302], ["O", 0.591, 0.7519, 0.7966], ["Nb", 0.8362, 0.3177, 0.8808], ["O", 0.0225, 0.0038, 0.6105], ["O", 0.5092, 0.9959, 0.965], ["Ga", 0.8274, 0.9944, 0.9494], ["O", 0.6276, 0.6849, 0.6187], ["Ga", 0.583, 0.5022, 0.6237], ["O", 0.5425, 0.5545, 0.8769], ["O", 0.441, 0.9307, 0.6738], ["Ga", 0.3775, 0.5541, 0.9467], ["O", 0.5575, 0.384, 0.8475], ["O", 0.8114, 0.4577, 0.8659], ["Nb", 0.4849, 0.305, 0.6782], ["Nb", 0.577, 0.8119, 0.628], ["Nb", 0.5365, 0.8737, 0.6953], ["O", 0.8319, 0.8612, 0.9269], ["Nb", 0.5168, 0.3382, 0.9408], ["O", 0.4655, 0.9232, 0.6218], ["Nb", 0.1834, 0.399, 0.8921], ["O", 0.7059, 0.0509, 0.9306], ["O", 0.4471, 0.691, 0.7107], ["O", 0.5728, 0.252, 0.7044], ["O", 0.3201, 0.5826, 0.8775], ["Nb", 0.1889, 0.8659, 0.9337], ["O", 0.6603, 0.8589, 0.9647], ["Nb", 0.7614, 0.2624, 0.9483], ["O", 0.5031, 0.7029, 0.9227], ["Nb", 0.7165, 0.5704, 0.8641], ["O", 0.1996, 0.3702, 0.5703], ["Nb", 0.8661, 0.995, 0.5884], ["O", 0.1912, 0.3296, 0.9646], ["O", 0.8297, 0.3007, 0.6148], ["O", 0.1868, 0.026, 0.9254], ["O", 0.0949, 0.221, 0.9145], ["O", 0.468, 0.9496, 0.5702], ["O", 0.4972, 0.5508, 0.5663], ["O", 0.674, 0.1678, 0.8656], ["O", 0.3711, 0.6945, 0.9646], ["O", 0.3082, 0.1007, 0.6197], ["O", 0.2969, 0.2015, 0.6783], ["O", 0.0079, 0.0438, 0.9635], ["O", 0.9076, 0.4165, 0.9654], ["O", 0.8359, 0.1586, 0.9673], ["O", 0.7149, 0.7061, 0.7171], ["O", 0.0163, 0.719, 0.9233], ["O", 0.8827, 0.1442, 0.5695], ["O", 0.2985, 0.6581, 0.5678], ["Nb", 0.5055, 0.7156, 0.8853], ["O", 0.4744, 0.4326, 0.7057], ["O", 0.8226, 0.6755, 0.8905], ["Nb", 0.5313, 0.5899, 0.724], ["O", 0.4984, 0.1743, 0.6538], ["O", 0.0029, 0.8397, 0.7072], ["O", 0.2351, 0.4895, 0.923], ["O", 0.2177, 0.8532, 0.6143], ["O", 0.1758, 0.8519, 0.9678], ["Nb", 0.174, 0.9968, 0.5946], ["Nb", 0.1806, 0.1894, 0.9417], ["O", 0.7036, 0.8245, 0.8738], ["O", 0.9643, 0.5064, 0.5705], ["O", 0.387, 0.6815, 0.6097], ["Nb", 0.4757, 0.1111, 0.7295], ["O", 0.5751, 0.4572, 0.6568], ["O", 0.2029, 0.9318, 0.6645], ["O", 0.2857, 0.5679, 0.7865], ["O", 0.2826, 0.0412, 0.7211], ["O", 0.3603, 0.3165, 0.9226], ["O", 0.6657, 0.2843, 0.5683], ["Nb", 0.1542, 0.0012, 0.6939], ["O", 0.5803, 0.2267, 0.9269], ["Nb", 0.3343, 0.816, 0.591], ["O", 0.4946, 0.5393, 0.7585], ["O", 0.9995, 0.9614, 0.5667], ["O", 0.4853, 0.4929, 0.9639], ["O", 0.8416, 0.3414, 0.9161]]}, "structure_after_r2scan": {"lattice_angstrom": [[9.567, 5.524, 0.0], [-9.567, 5.524, 0.0], [0.0, 0.0, 52.464]], "sites_fractional": [["Ga", 0.998, 0.503, 0.537], ["Ga", 0.1698, 0.8344, 0.5353], ["Ga", 0.0009, 0.9981, 0.5334], ["Ga", 0.1677, 0.3367, 0.5362], ["Ga", 0.3292, 0.6662, 0.5338], ["Ga", 0.3273, 0.163, 0.5361], ["Ga", 0.499, 0.5029, 0.5334], ["Ga", 0.6717, 0.8348, 0.5358], ["Ga", 0.4994, 0.997, 0.5358], ["Ga", 0.6628, 0.3265, 0.5352], ["Ga", 0.8355, 0.666, 0.5286], ["Ga", 0.839, 0.165, 0.5358], ["N", 0.1624, 0.6661, 0.5224], ["N", 0.3362, 0.0018, 0.5227], ["N", 0.1653, 0.1697, 0.5227], ["N", 0.3318, 0.5011, 0.5217], ["N", 0.5024, 0.8313, 0.5234], ["N", 0.4965, 0.3318, 0.5239], ["N", 0.6691, 0.6682, 0.5221], ["N", 0.8347, 0.9991, 0.5217], ["N", 0.6685, 0.1609, 0.5234], ["N", 0.8285, 0.4953, 0.5222], ["N", 0.0037, 0.8313, 0.5215], ["N", 0.0007, 0.3372, 0.524], ["Ga", 0.1654, 0.6663, 0.4856], ["Ga", 0.3342, 0.0006, 0.4857], ["Ga", 0.167, 0.1682, 0.4857], ["Ga", 0.332, 0.4998, 0.4851], ["Ga", 0.5005, 0.8334, 0.4859], ["Ga", 0.4991, 0.3324, 0.486], ["Ga", 0.6659, 0.6676, 0.4846], ["Ga", 0.8332, 0.0003, 0.4852], ["Ga", 0.667, 0.1648, 0.486], ["Ga", 0.8331, 0.4977, 0.4849], ["Ga", 0.0023, 0.8345, 0.4844], ["Ga", 0.0004, 0.334, 0.4863], ["N", 0.0, 0.5, 0.4731], ["N", 0.1667, 0.8333, 0.4731], ["N", 0.0, 0.0, 0.4731], ["N", 0.1667, 0.3333, 0.4731], ["N", 0.3333, 0.6667, 0.4731], ["N", 0.3333, 0.1667, 0.4731], ["N", 0.5, 0.5, 0.4731], ["N", 0.6667, 0.8333, 0.4731], ["N", 0.5, 0.0, 0.4731], ["N", 0.6667, 0.3333, 0.4731], ["N", 0.8333, 0.6667, 0.4731], ["N", 0.8333, 0.1667, 0.4731], ["Ga", 0.0, 0.5, 0.4358], ["Ga", 0.1667, 0.8333, 0.4358], ["Ga", 0.0, 0.0, 0.4358], ["Ga", 0.1667, 0.3333, 0.4358], ["Ga", 0.3333, 0.6667, 0.4358], ["Ga", 0.3333, 0.1667, 0.4358], ["Ga", 0.5, 0.5, 0.4358], ["Ga", 0.6667, 0.8333, 0.4358], ["Ga", 0.5, 0.0, 0.4358], ["Ga", 0.6667, 0.3333, 0.4358], ["Ga", 0.8333, 0.6667, 0.4358], ["Ga", 0.8333, 0.1667, 0.4358], ["N", 0.1667, 0.6667, 0.4236], ["N", 0.3333, 1.0, 0.4236], ["N", 0.1667, 0.1667, 0.4236], ["N", 0.3333, 0.5, 0.4236], ["N", 0.5, 0.8333, 0.4236], ["N", 0.5, 0.3333, 0.4236], ["N", 0.6667, 0.6667, 0.4236], ["N", 0.8333, 1.0, 0.4236], ["N", 0.6667, 0.1667, 0.4236], ["N", 0.8333, 0.5, 0.4236], ["N", 0.0, 0.8333, 0.4236], ["N", 1.0, 0.3333, 0.4236], ["Ga", 0.1667, 0.6667, 0.3863], ["Ga", 0.3333, 1.0, 0.3863], ["Ga", 0.1667, 0.1667, 0.3863], ["Ga", 0.3333, 0.5, 0.3863], ["Ga", 0.5, 0.8333, 0.3863], ["Ga", 0.5, 0.3333, 0.3863], ["Ga", 0.6667, 0.6667, 0.3863], ["Ga", 0.8333, 1.0, 0.3863], ["Ga", 0.6667, 0.1667, 0.3863], ["Ga", 0.8333, 0.5, 0.3863], ["Ga", 0.0, 0.8333, 0.3863], ["Ga", 1.0, 0.3333, 0.3863], ["N", 0.0, 0.5, 0.3741], ["N", 0.1667, 0.8333, 0.3741], ["N", 0.0, 0.0, 0.3741], ["N", 0.1667, 0.3333, 0.3741], ["N", 0.3333, 0.6667, 0.3741], ["N", 0.3333, 0.1667, 0.3741], ["N", 0.5, 0.5, 0.3741], ["N", 0.6667, 0.8333, 0.3741], ["N", 0.5, 0.0, 0.3741], ["N", 0.6667, 0.3333, 0.3741], ["N", 0.8333, 0.6667, 0.3741], ["N", 0.8333, 0.1667, 0.3741], ["Ga", 0.0, 0.5, 0.3368], ["Ga", 0.1667, 0.8333, 0.3368], ["Ga", 0.0, 0.0, 0.3368], ["Ga", 0.1667, 0.3333, 0.3368], ["Ga", 0.3333, 0.6667, 0.3368], ["Ga", 0.3333, 0.1667, 0.3368], ["Ga", 0.5, 0.5, 0.3368], ["Ga", 0.6667, 0.8333, 0.3368], ["Ga", 0.5, 0.0, 0.3368], ["Ga", 0.6667, 0.3333, 0.3368], ["Ga", 0.8333, 0.6667, 0.3368], ["Ga", 0.8333, 0.1667, 0.3368], ["N", 0.1667, 0.6667, 0.3246], ["N", 0.3333, 1.0, 0.3246], ["N", 0.1667, 0.1667, 0.3246], ["N", 0.3333, 0.5, 0.3246], ["N", 0.5, 0.8333, 0.3246], ["N", 0.5, 0.3333, 0.3246], ["N", 0.6667, 0.6667, 0.3246], ["N", 0.8333, 1.0, 0.3246], ["N", 0.6667, 0.1667, 0.3246], ["N", 0.8333, 0.5, 0.3246], ["N", 0.0, 0.8333, 0.3246], ["N", 1.0, 0.3333, 0.3246], ["H", 0.3333, 1.0, 0.3051], ["H", 0.1667, 0.1667, 0.3051], ["H", 0.3333, 0.5, 0.3051], ["H", 0.5, 0.8333, 0.3051], ["H", 0.6667, 0.6667, 0.3051], ["H", 0.6667, 0.1667, 0.3051], ["H", 0.8333, 0.5, 0.3051], ["H", 0.0, 0.8333, 0.3051], ["H", 1.0, 0.3333, 0.3051], ["Ga", 0.9886, 0.4895, 0.9979], ["Ga", 0.1672, 0.834, 0.0023], ["Ga", 0.0023, 0.004, 0.9997], ["Ga", 0.1702, 0.3342, 0.9998], ["Ga", 0.3366, 0.6709, 0.9986], ["Ga", 0.3371, 0.1697, 0.9997], ["Ga", 0.4985, 0.5008, 0.9993], ["Ga", 0.6626, 0.8338, 0.9996], ["Ga", 0.5019, 0.0005, 0.9997], ["Ga", 0.6657, 0.3353, 0.0033], ["Ga", 0.8337, 0.6692, 0.9995], ["Ga", 0.8365, 0.1657, 0.0024], ["N", 0.1615, 0.6598, 0.0103], ["N", 0.3369, 0.003, 0.0123], ["N", 0.1691, 0.1671, 0.0123], ["N", 0.3337, 0.5032, 0.0118], ["N", 0.4989, 0.8347, 0.0128], ["N", 0.499, 0.3364, 0.013], ["N", 0.6658, 0.6679, 0.0114], ["N", 0.8335, 0.9969, 0.0126], ["N", 0.6683, 0.1669, 0.0129], ["N", 0.8341, 0.5037, 0.0125], ["N", 0.0, 0.8364, 0.0121], ["N", 0.0039, 0.3345, 0.0122], ["Ga", 0.166, 0.6643, 0.0486], ["Ga", 0.3348, 0.0014, 0.0495], ["Ga", 0.167, 0.1667, 0.0493], ["Ga", 0.3336, 0.5007, 0.049], ["Ga", 0.4998, 0.8334, 0.0494], ["Ga", 0.499, 0.334, 0.0498], ["Ga", 0.6663, 0.6667, 0.0489], ["Ga", 0.8333, 0.9987, 0.0496], ["Ga", 0.6662, 0.1658, 0.0499], ["Ga", 0.8345, 0.5014, 0.0496], ["Ga", 0.9994, 0.834, 0.0494], ["Ga", 0.0014, 0.3344, 0.0494], ["N", 0.0, 0.5, 0.0617], ["N", 0.1667, 0.8333, 0.0617], ["N", 0.0, 0.0, 0.0617], ["N", 0.1667, 0.3333, 0.0617], ["N", 0.3333, 0.6667, 0.0617], ["N", 0.3333, 0.1667, 0.0617], ["N", 0.5, 0.5, 0.0617], ["N", 0.6667, 0.8333, 0.0617], ["N", 0.5, 0.0, 0.0617], ["N", 0.6667, 0.3333, 0.0617], ["N", 0.8333, 0.6667, 0.0617], ["N", 0.8333, 0.1667, 0.0617], ["Ga", 0.0, 0.5, 0.099], ["Ga", 0.1667, 0.8333, 0.099], ["Ga", 0.0, 0.0, 0.099], ["Ga", 0.1667, 0.3333, 0.099], ["Ga", 0.3333, 0.6667, 0.099], ["Ga", 0.3333, 0.1667, 0.099], ["Ga", 0.5, 0.5, 0.099], ["Ga", 0.6667, 0.8333, 0.099], ["Ga", 0.5, 0.0, 0.099], ["Ga", 0.6667, 0.3333, 0.099], ["Ga", 0.8333, 0.6667, 0.099], ["Ga", 0.8333, 0.1667, 0.099], ["N", 0.1667, 0.6667, 0.1112], ["N", 0.3333, 1.0, 0.1112], ["N", 0.1667, 0.1667, 0.1112], ["N", 0.3333, 0.5, 0.1112], ["N", 0.5, 0.8333, 0.1112], ["N", 0.5, 0.3333, 0.1112], ["N", 0.6667, 0.6667, 0.1112], ["N", 0.8333, 1.0, 0.1112], ["N", 0.6667, 0.1667, 0.1112], ["N", 0.8333, 0.5, 0.1112], ["N", 0.0, 0.8333, 0.1112], ["N", 1.0, 0.3333, 0.1112], ["Ga", 0.1667, 0.6667, 0.1485], ["Ga", 0.3333, 1.0, 0.1485], ["Ga", 0.1667, 0.1667, 0.1485], ["Ga", 0.3333, 0.5, 0.1485], ["Ga", 0.5, 0.8333, 0.1485], ["Ga", 0.5, 0.3333, 0.1485], ["Ga", 0.6667, 0.6667, 0.1485], ["Ga", 0.8333, 1.0, 0.1485], ["Ga", 0.6667, 0.1667, 0.1485], ["Ga", 0.8333, 0.5, 0.1485], ["Ga", 0.0, 0.8333, 0.1485], ["Ga", 1.0, 0.3333, 0.1485], ["N", 0.0, 0.5, 0.1607], ["N", 0.1667, 0.8333, 0.1607], ["N", 0.0, 0.0, 0.1607], ["N", 0.1667, 0.3333, 0.1607], ["N", 0.3333, 0.6667, 0.1607], ["N", 0.3333, 0.1667, 0.1607], ["N", 0.5, 0.5, 0.1607], ["N", 0.6667, 0.8333, 0.1607], ["N", 0.5, 0.0, 0.1607], ["N", 0.6667, 0.3333, 0.1607], ["N", 0.8333, 0.6667, 0.1607], ["N", 0.8333, 0.1667, 0.1607], ["Ga", 0.0, 0.5, 0.198], ["Ga", 0.1667, 0.8333, 0.198], ["Ga", 0.0, 0.0, 0.198], ["Ga", 0.1667, 0.3333, 0.198], ["Ga", 0.3333, 0.6667, 0.198], ["Ga", 0.3333, 0.1667, 0.198], ["Ga", 0.5, 0.5, 0.198], ["Ga", 0.6667, 0.8333, 0.198], ["Ga", 0.5, 0.0, 0.198], ["Ga", 0.6667, 0.3333, 0.198], ["Ga", 0.8333, 0.6667, 0.198], ["Ga", 0.8333, 0.1667, 0.198], ["N", 0.1667, 0.6667, 0.2102], ["N", 0.3333, 1.0, 0.2102], ["N", 0.1667, 0.1667, 0.2102], ["N", 0.3333, 0.5, 0.2102], ["N", 0.5, 0.8333, 0.2102], ["N", 0.5, 0.3333, 0.2102], ["N", 0.6667, 0.6667, 0.2102], ["N", 0.8333, 1.0, 0.2102], ["N", 0.6667, 0.1667, 0.2102], ["N", 0.8333, 0.5, 0.2102], ["N", 0.0, 0.8333, 0.2102], ["N", 1.0, 0.3333, 0.2102], ["H", 0.3333, 1.0, 0.2297], ["H", 0.1667, 0.1667, 0.2297], ["H", 0.3333, 0.5, 0.2297], ["H", 0.5, 0.8333, 0.2297], ["H", 0.6667, 0.6667, 0.2297], ["H", 0.6667, 0.1667, 0.2297], ["H", 0.8333, 0.5, 0.2297], ["H", 0.0, 0.8333, 0.2297], ["H", 1.0, 0.3333, 0.2297], ["Nb", 0.6769, 0.0085, 0.8672], ["O", 0.7162, 0.8549, 0.57], ["O", 0.2643, 0.2861, 0.8713], ["O", 0.1854, 0.8473, 0.5704], ["O", 0.8489, 0.1265, 0.8827], ["Nb", 0.3559, 0.52, 0.5882], ["Nb", 0.8329, 0.6905, 0.9292], ["O", 0.843, 0.6797, 0.9648], ["O", 0.5473, 0.899, 0.8954], ["O", 0.723, 0.5125, 0.608], ["O", 0.5257, 0.8228, 0.8508], ["O", 0.6629, 0.5061, 0.9285], ["Nb", 0.5288, 0.8862, 0.9379], ["O", 0.6434, 0.3125, 0.9686], ["O", 0.3452, 0.3865, 0.8165], ["O", 0.8866, 0.0035, 0.7455], ["Nb", 0.3407, 0.9974, 0.6447], ["O", 0.5106, 0.6082, 0.8345], ["O", 0.7644, 0.9938, 0.8354], ["O", 0.4639, 0.1697, 0.7621], ["O", 0.783, 0.6981, 0.8372], ["O", 0.7433, 0.9814, 0.6172], ["O", 0.2808, 0.1303, 0.5698], ["O", 0.6929, 0.9738, 0.7029], ["O", 0.5572, 0.8167, 0.6636], ["Nb", 0.8442, 0.9404, 0.7154], ["O", 0.0006, 0.0925, 0.6956], ["O", 0.3501, 0.8542, 0.9244], ["O", 0.3471, 0.1909, 0.9646], ["O", 0.4032, 0.4394, 0.6137], ["O", 0.4621, 0.9546, 0.7267], ["Nb", 0.4145, 0.4182, 0.8502], ["Nb", 0.4308, 0.5684, 0.7975], ["Nb", 0.8015, 0.413, 0.5926], ["O", 0.0474, 0.3891, 0.8765], ["Nb", 0.6769, 0.7986, 0.8304], ["O", 0.616, 0.7611, 0.7974], ["Nb", 0.8487, 0.309, 0.8808], ["O", 0.0158, 0.0092, 0.6107], ["O", 0.5124, 0.9932, 0.9647], ["Ga", 0.8289, 0.9903, 0.9487], ["O", 0.6297, 0.6997, 0.624], ["Ga", 0.587, 0.5164, 0.626], ["O", 0.5647, 0.548, 0.8795], ["O", 0.3947, 0.9158, 0.6747], ["Ga", 0.3899, 0.5566, 0.9455], ["O", 0.5656, 0.3889, 0.848], ["O", 0.8284, 0.4515, 0.8649], ["Nb", 0.4662, 0.3124, 0.6806], ["Nb", 0.5745, 0.8279, 0.6296], ["Nb", 0.5005, 0.8754, 0.6974], ["O", 0.8364, 0.857, 0.9269], ["Nb", 0.5177, 0.3333, 0.9405], ["O", 0.4545, 0.9299, 0.6229], ["Nb", 0.1917, 0.377, 0.8929], ["O", 0.7089, 0.0472, 0.9301], ["O", 0.4199, 0.6909, 0.7113], ["O", 0.5378, 0.246, 0.7075], ["O", 0.3435, 0.5423, 0.8731], ["Nb", 0.1906, 0.8614, 0.9338], ["O", 0.6642, 0.8562, 0.9646], ["Nb", 0.764, 0.2598, 0.9482], ["O", 0.5132, 0.7027, 0.9219], ["Nb", 0.7346, 0.5632, 0.863], ["O", 0.2057, 0.3771, 0.5707], ["Nb", 0.8627, 0.9978, 0.589], ["O", 0.1891, 0.3249, 0.9649], ["O", 0.8304, 0.3148, 0.6146], ["O", 0.1855, 0.0204, 0.9263], ["O", 0.0883, 0.2107, 0.9157], ["O", 0.4679, 0.9547, 0.5707], ["O", 0.5007, 0.5578, 0.5667], ["O", 0.6673, 0.1726, 0.865], ["O", 0.3768, 0.6917, 0.964], ["O", 0.297, 0.1056, 0.6193], ["O", 0.2778, 0.2233, 0.6797], ["O", 0.0074, 0.0389, 0.964], ["O", 0.9083, 0.4143, 0.9652], ["O", 0.836, 0.1555, 0.9673], ["O", 0.6929, 0.7336, 0.7235], ["O", 0.0188, 0.7125, 0.9243], ["O", 0.8849, 0.1478, 0.5696], ["O", 0.2997, 0.6638, 0.5686], ["Nb", 0.5225, 0.7108, 0.8836], ["O", 0.4747, 0.451, 0.7082], ["O", 0.8298, 0.6602, 0.8913], ["Nb", 0.5109, 0.6017, 0.727], ["O", 0.469, 0.1716, 0.6569], ["O", 0.9677, 0.8597, 0.7056], ["O", 0.2491, 0.4885, 0.9215], ["O", 0.2072, 0.8562, 0.6148], ["O", 0.1801, 0.8487, 0.9679], ["Nb", 0.167, 0.9987, 0.5941], ["Nb", 0.1811, 0.184, 0.9429], ["O", 0.7074, 0.8133, 0.874], ["O", 0.9611, 0.5156, 0.5703], ["O", 0.3931, 0.6936, 0.6101], ["Nb", 0.4271, 0.1053, 0.7317], ["O", 0.5703, 0.4592, 0.6587], ["O", 0.1764, 0.9526, 0.6641], ["O", 0.3051, 0.613, 0.7978], ["O", 0.2381, 0.0494, 0.7221], ["O", 0.3579, 0.3117, 0.923], ["O", 0.6615, 0.2959, 0.569], ["Nb", 0.1227, 0.0207, 0.6934], ["O", 0.5831, 0.224, 0.9265], ["Nb", 0.3344, 0.8248, 0.5919], ["O", 0.4605, 0.5471, 0.7613], ["O", 0.9956, 0.959, 0.567], ["O", 0.486, 0.4877, 0.9641], ["O", 0.8463, 0.3365, 0.9156]]}, "definitions": "The barrier for holes is the channel's valence edge less the insulator's, and that for electrons is the insulator's conduction edge less the channel's. By our own rule, the glass's valence edge passes over one filled level for every 20 anions, which in oxides usually puts it 0.2 to 0.7 eV under the highest, and with nitrogen can put it further. Its conduction edge passes over up to as many empty levels that are spread over fewer than ten atoms.", "run_times": ["r²SCAN and HSE06 on the channel's crystal (4 atoms): 11 s on 16 vCPUs (Intel Xeon).", "melt, quench and vibrations of the glass with PET-MAD, 6 runs (102 atoms): 2,081 to 2,597 s each on 4 vCPUs (AMD EPYC).", "r²SCAN relaxation of the glass in the DFT code, 6 runs (102 atoms): 242 to 1,016 s each on 16 vCPUs (AMD EPYC, Intel Xeon).", "levels of the glass in the DFT code, once with HSE06 and twice with dielectric-dependent PBE0, 6 runs (102 atoms): 358 to 429 s each on 16 vCPUs (AMD EPYC).", "melt and quench of the insulator on the channel with PET-MAD, 10 runs (279 atoms): 585 to 1,452 s each on 16 vCPUs (AMD EPYC, Intel Xeon).", "r²SCAN relaxation of the stack in the DFT code, 10 runs (369 atoms): 603 to 1,442 s each on 16 vCPUs (Intel Xeon)."]}